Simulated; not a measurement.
{"material": "amorphous SiO₂/largely crystalline HfO₂ with an oxide layer of 50% Ba and 50% Nd", "family": "dipole layers between amorphous silica and largely crystalline hafnia", "design": {"dopant": "Ba", "codopant": "Nd", "share": 50}, "added_cations_1e14_per_cm2": {"Ba": 3.63, "Nd": 3.63}, "method": "Learned potentials made this structure. NEP89 quenched the two films, and PET-MAD relaxed them, and then, with every mass set to 25 u, melted the middle of the stack at 5000 K, held it at 3200 K for 4.5 ps, cooled it to 1400 K in 9 ps and then to 100 K, and relaxed it. r²SCAN in our DFT code at 500 eV (PAW, Γ point, dipole correction) then relaxed it for up to 12 steps, towards 0.12 eV/Å. Atoms tagged 0 stayed where the potentials put them, and those tagged 2 moved as one body. The undoped stacks' and crystalline oxides' values were calculated beforehand in our DFT code, with the same PAW files. A threshold shift is the vacuum step of a blank, which is the same stack with a layer of HfO₂, less this stack's. The learned potential is poor for open 4f shells, so it melted La in place of Nd, and only the DFT relaxation tells the two apart. There Nd is trivalent, with its 4f electrons held in the core, so their levels are left out of the gap.", "check_against_measurements": "This method missed its check: for six elements, differences between mean shifts were 0.32 V off, where 0.25 was allowed and predicting no change gives 0.44. That supports a large change's direction, and not its size. The other quantities are unchecked. No measured shift was compared for Ba. No measured shift was compared for Nd.", "limits": "There is no silicon channel, gate metal or fixed charge, and the layer was put at the interface by hand. The potentials have no explicit long-range electrostatics. PET-MAD's energies favour large dipoles more than r²SCAN's do, so it probably exaggerates differences between layers. The slab's free faces can set its gap. The melt's height is fixed by an assumed volume for each oxide, which the added thickness mostly repeats.", "note": "This is one small glass. Its step scatters from glass to glass by 0.6 to 1.2 V, depending on the layer, so only the mean of many is a prediction. A state's shares are as our DFT code divides it among the atoms, and another division would give other shares.", "caution": "Some of these results are doubtful; see the notes after them.", "zero_of_the_shifts": "The blank only adds HfO₂ to HfO₂, which should shift nothing, yet its vacuum step lies 0.26 ± 0.05 V from that of the stack with no layer, for an unknown cause. So the zero of these shifts is unsure by about that much, and those from the blank were mostly more negative than the measured ones.", "threshold_shift_of_all_cells_V": {"mean": -1.04, "standard_error": 0.076, "cells": 128, "mean_from_the_stack_with_no_layer": -0.775}, "r2SCAN": {"vacuum_step_hafnia_less_silica_eV": -0.864, "slab_gap_eV": 4.165, "highest_filled_state_shares": {"O": 0.95, "Si": 0.0, "Hf": 0.05, "Nd": 0.0, "Ba": 0.0}, "lowest_empty_state_shares": {"O": 0.57, "Si": 0.03, "Hf": 0.15, "Nd": 0.05, "Ba": 0.21}, "threshold_shift_V": -0.366, "largest_force_left_eV_per_angstrom": 0.173, "dopants": {"Ba": {"effective_coordination_number": 5.44, "oxygen_bond_angstrom": 2.678, "share_of_its_oxygens_on_Si": 0.41, "share_of_its_oxygens_on_Hf": 0.68}, "Nd": {"effective_coordination_number": 5.22, "oxygen_bond_angstrom": 2.378, "share_of_its_oxygens_on_Si": 0.45, "share_of_its_oxygens_on_Hf": 0.6}}, "Si_O_Si_bridges": 42, "oxygens_on_one_Si": 12, "O_O_bonds": 0}, "structure_from_the_learned_potentials": {"cell_angstrom": [10.5, 10.5, 30.0], "elements": "O Si O O Si Si O O O O O Si O Si O Si O O Si O O O O Si Si O Si O Si O Si O O O Si Si O O Si O O O Si O Si O Si Si Si O O O Si Si O O O Si O O O O O O O Si O O O O O O O O O Hf Hf O O O O O O O O Hf O O O O O O O Hf O O O O O O Hf Hf O O O O Hf O Hf Hf O O O Hf Hf O O O O Hf O O O Hf O Hf O O O Hf Hf Hf O Hf O Hf O Hf Hf Hf Hf O O Hf Nd O O O O Ba Nd O O Ba Ba O O O O Nd Ba Nd", "tags": "100000110010011000101101101111001010101110010001001100001110001000001010212211122222122112221212211112211111122111121221112122222222221111221111111111111111111111", "positions_angstrom": [[8.289, 9.392, 9.916], [5.124, 1.172, 6.493], [5.323, 3.706, 8.831], [8.865, 1.651, 6.196], [7.66, 2.62, 6.715], [10.136, 1.412, 7.166], [2.779, 8.552, 17.331], [3.96, 0.255, 10.88], [8.237, 4.099, 6.463], [4.528, 6.225, 8.837], [10.133, 9.079, 12.111], [8.641, 9.618, 8.323], [7.549, 8.554, 5.472], [7.671, 10.03, 13.71], [8.707, 9.215, 14.674], [0.167, 6.698, 8.857], [8.772, 8.165, 7.621], [3.753, 8.69, 9.298], [2.937, 10.031, 9.701], [9.89, 0.076, 8.045], [9.959, 1.088, 10.671], [5.312, 1.702, 13.019], [0.75, 8.021, 8.061], [9.795, 7.501, 11.748], [1.286, 5.799, 13.337], [2.434, 0.303, 8.357], [7.329, 8.55, 10.959], [8.2, 7.297, 11.558], [2.309, 3.68, 11.149], [3.274, 4.566, 10.231], [5.025, 7.752, 8.882], [9.002, 6.321, 5.653], [5.909, 1.963, 10.603], [10.246, 2.674, 8.195], [2.003, 9.217, 16.074], [6.013, 2.256, 9.028], [0.791, 0.712, 13.035], [3.163, 4.462, 7.434], [10.181, 2.586, 9.896], [1.581, 4.459, 12.388], [6.973, 9.34, 12.34], [3.552, 1.296, 6.113], [1.809, 5.321, 7.132], [6.501, 0.034, 14.682], [9.44, 5.14, 6.681], [1.423, 5.681, 8.685], [2.34, 0.419, 6.747], [10.059, 0.275, 12.076], [8.935, 7.883, 6.013], [7.305, 10.165, 7.599], [1.705, 9.627, 10.599], [6.208, 7.195, 15.924], [4.047, 4.688, 8.826], [1.264, 8.144, 6.512], [5.156, 1.198, 8.131], [0.493, 4.634, 6.411], [6.1, 7.978, 10.094], [4.605, 1.594, 11.615], [9.113, 3.54, 10.568], [9.471, 5.82, 8.159], [0.996, 1.225, 6.341], [10.416, 8.448, 5.608], [10.256, 6.46, 12.918], [2.024, 6.709, 6.265], [6.22, 2.295, 6.003], [6.49, 9.203, 6.55], [7.465, 2.416, 8.319], [5.609, 8.139, 7.406], [10.496, 7.077, 10.384], [2.268, 9.375, 6.225], [3.316, 2.584, 11.78], [5.518, 10.246, 5.816], [4.439, 4.994, 24.478], [10.457, 9.703, 18.495], [6.923, 10.243, 22.711], [8.398, 3.244, 24.098], [4.666, 6.77, 20.428], [2.602, 0.078, 19.335], [5.607, 5.031, 20.951], [1.674, 3.24, 22.712], [4.441, 8.492, 24.475], [6.92, 3.245, 22.715], [9.646, 3.252, 22.51], [4.442, 1.493, 24.476], [9.564, 1.349, 16.273], [5.808, 4.994, 23.005], [4.399, 10.246, 22.518], [5.675, 8.637, 20.886], [9.084, 3.684, 15.096], [1.674, 6.74, 22.714], [1.999, 1.488, 24.526], [9.693, 1.496, 24.464], [3.132, 9.358, 14.923], [0.56, 4.991, 22.997], [6.0, 7.119, 18.843], [7.253, 8.495, 24.526], [1.998, 4.988, 24.527], [0.259, 1.37, 20.797], [3.275, 8.248, 20.187], [5.217, 1.566, 20.747], [9.633, 9.906, 16.536], [0.563, 8.49, 22.995], [4.395, 6.746, 22.52], [8.275, 3.082, 19.506], [7.737, 4.979, 17.172], [7.046, 2.028, 17.18], [2.525, 1.398, 17.737], [1.388, 0.218, 16.445], [1.576, 8.438, 19.062], [0.564, 1.49, 22.994], [7.254, 1.493, 24.525], [0.576, 8.619, 20.849], [7.964, 9.071, 17.408], [9.727, 10.086, 20.406], [6.657, 1.876, 19.118], [1.999, 8.492, 24.526], [5.534, 10.316, 18.814], [6.922, 6.743, 22.716], [1.676, 10.241, 22.709], [4.18, 3.585, 20.297], [2.604, 2.909, 19.166], [8.436, 8.503, 20.459], [9.692, 4.996, 24.471], [10.21, 3.128, 20.084], [9.694, 8.492, 24.466], [8.399, 6.742, 24.099], [4.394, 3.249, 22.52], [9.646, 6.744, 22.51], [7.252, 4.993, 24.528], [3.144, 3.239, 24.104], [8.4, 10.242, 24.096], [5.811, 1.493, 23.004], [9.649, 10.244, 22.51], [3.146, 10.24, 24.102], [7.976, 0.37, 19.672], [8.696, 3.152, 17.001], [4.155, 0.91, 16.89], [4.226, 10.151, 20.386], [3.146, 6.74, 24.104], [5.812, 8.494, 23.004], [7.054, 9.018, 19.204], [0.415, 4.762, 20.84], [3.439, 5.43, 19.618], [5.941, 5.848, 17.247], [2.135, 4.949, 17.618], [4.303, 5.013, 16.642], [10.438, 3.515, 18.086], [1.075, 5.195, 14.814], [2.276, 7.0, 13.003], [9.088, 6.219, 19.941], [0.643, 2.568, 14.751], [1.223, 2.942, 10.256], [5.404, 3.428, 18.813], [9.096, 6.57, 15.401], [4.978, 2.694, 15.448], [0.799, 6.754, 18.458], [0.55, 8.517, 15.78], [8.651, 0.669, 12.917], [2.23, 2.874, 16.314], [2.333, 9.235, 12.701], [7.711, 3.131, 12.435], [5.31, 9.387, 16.214]]}, "structure_after_r2SCAN": {"cell_angstrom": [10.5, 10.5, 30.0], "elements": "O Si O O Si Si O O O O O Si O Si O Si O O Si O O O O Si Si O Si O Si O Si O O O Si Si O O Si O O O Si O Si O Si Si Si O O O Si Si O O O Si O O O O O O O Si O O O O O O O O O Hf Hf O O O O O O O O Hf O O O O O O O Hf O O O O O O Hf Hf O O O O Hf O Hf Hf O O O Hf Hf O O O O Hf O O O Hf O Hf O O O Hf Hf Hf O Hf O Hf O Hf Hf Hf Hf O O Hf Nd O O O O Ba Nd O O Ba Ba O O O O Nd Ba Nd", "tags": "100000110010011000101101101111001010101110010001001100001110001000001010212211122222122112221212211112211111122111121221112122222222221111221111111111111111111111", "positions_angstrom": [[8.3, 9.361, 9.904], [5.124, 1.172, 6.493], [5.323, 3.706, 8.831], [8.865, 1.651, 6.196], [7.66, 2.62, 6.715], [10.136, 1.412, 7.166], [2.924, 8.372, 16.904], [3.981, 0.284, 10.791], [8.237, 4.099, 6.463], [4.528, 6.225, 8.837], [10.129, 9.031, 12.012], [8.641, 9.618, 8.323], [7.549, 8.554, 5.472], [7.741, 9.994, 13.571], [8.833, 9.118, 14.398], [0.167, 6.698, 8.857], [8.772, 8.165, 7.621], [3.753, 8.69, 9.298], [2.945, 10.035, 9.699], [9.89, 0.076, 8.045], [9.984, 1.047, 10.557], [5.419, 1.532, 12.964], [0.75, 8.021, 8.061], [9.776, 7.446, 11.724], [1.337, 5.684, 13.24], [2.434, 0.303, 8.357], [7.337, 8.502, 10.921], [8.195, 7.232, 11.517], [2.367, 3.581, 11.125], [3.264, 4.556, 10.226], [5.025, 7.752, 8.882], [9.002, 6.321, 5.653], [5.959, 1.95, 10.588], [10.246, 2.674, 8.195], [2.204, 9.123, 15.679], [6.013, 2.256, 9.028], [0.788, 0.66, 12.932], [3.163, 4.462, 7.434], [10.28, 2.558, 9.881], [1.525, 4.275, 12.358], [6.958, 9.298, 12.273], [3.552, 1.296, 6.113], [1.809, 5.321, 7.132], [6.688, 0.031, 14.629], [9.44, 5.14, 6.681], [1.423, 5.681, 8.685], [2.34, 0.419, 6.747], [10.075, 0.233, 11.952], [8.935, 7.883, 6.013], [7.305, 10.165, 7.599], [1.704, 9.63, 10.576], [6.305, 7.174, 15.49], [4.047, 4.688, 8.826], [1.264, 8.144, 6.512], [5.156, 1.198, 8.131], [0.493, 4.634, 6.411], [6.106, 7.936, 10.076], [4.666, 1.533, 11.592], [9.324, 3.568, 10.62], [9.471, 5.82, 8.159], [0.996, 1.225, 6.341], [10.416, 8.448, 5.608], [10.325, 6.428, 12.875], [2.024, 6.709, 6.265], [6.22, 2.295, 6.003], [6.49, 9.203, 6.55], [7.465, 2.416, 8.319], [5.609, 8.139, 7.406], [10.513, 7.045, 10.381], [2.268, 9.375, 6.225], [3.44, 2.596, 11.818], [5.518, 10.246, 5.816], [4.537, 4.714, 24.023], [10.652, 9.568, 18.084], [7.022, 9.962, 22.255], [8.496, 2.963, 23.642], [4.764, 6.505, 19.97], [2.763, -0.116, 18.953], [5.663, 4.707, 20.468], [1.772, 2.96, 22.256], [4.539, 8.212, 24.02], [7.019, 2.964, 22.26], [9.744, 2.971, 22.055], [4.54, 1.212, 24.02], [9.737, 1.238, 15.955], [5.907, 4.714, 22.55], [4.497, 9.965, 22.063], [5.805, 8.34, 20.442], [9.176, 3.536, 14.708], [1.772, 6.459, 22.259], [2.097, 1.208, 24.07], [9.792, 1.215, 24.008], [3.348, 9.33, 14.548], [0.658, 4.71, 22.542], [6.133, 6.849, 18.421], [7.351, 8.214, 24.071], [2.096, 4.707, 24.072], [0.349, 1.117, 20.353], [3.401, 7.979, 19.705], [5.414, 1.248, 20.338], [9.839, 9.794, 16.136], [0.661, 8.209, 22.539], [4.493, 6.465, 22.064], [8.58, 2.842, 18.962], [7.664, 4.743, 16.683], [7.197, 1.82, 16.866], [2.614, 1.231, 17.386], [1.538, 0.08, 16.1], [1.677, 8.232, 18.644], [0.662, 1.209, 22.539], [7.352, 1.212, 24.07], [0.683, 8.371, 20.396], [8.297, 8.741, 17.048], [9.825, 9.859, 19.974], [6.896, 1.724, 18.788], [2.097, 8.211, 24.07], [5.633, 9.926, 18.298], [7.021, 6.462, 22.26], [1.774, 9.96, 22.254], [4.182, 3.345, 19.87], [2.338, 2.721, 18.913], [8.564, 8.24, 20.025], [9.79, 4.715, 24.016], [10.71, 2.92, 19.498], [9.792, 8.211, 24.011], [8.498, 6.461, 23.643], [4.492, 2.968, 22.065], [9.744, 6.464, 22.054], [7.35, 4.712, 24.073], [3.242, 2.959, 23.649], [8.498, 9.961, 23.64], [5.909, 1.212, 22.548], [9.748, 9.963, 22.054], [3.244, 9.959, 23.646], [8.044, 0.099, 19.243], [8.802, 2.998, 16.641], [4.229, 0.736, 16.57], [4.404, 9.88, 19.923], [3.244, 6.459, 23.649], [5.91, 8.213, 22.548], [7.214, 8.73, 18.738], [0.579, 4.556, 20.392], [3.527, 5.165, 19.127], [5.979, 5.782, 16.725], [2.193, 4.852, 17.1], [4.329, 4.967, 16.18], [10.583, 3.56, 17.522], [1.169, 5.144, 14.75], [2.394, 6.784, 12.827], [9.142, 5.902, 19.561], [0.751, 2.528, 14.472], [1.364, 2.766, 10.198], [5.254, 2.942, 18.345], [9.241, 6.497, 15.351], [5.14, 2.571, 15.279], [0.827, 6.63, 17.901], [0.794, 8.479, 15.155], [8.662, 0.634, 12.746], [2.386, 2.736, 16.005], [2.113, 9.002, 12.641], [7.76, 3.16, 12.385], [5.349, 9.297, 15.894]]}, "notes_on_the_results": {"known_limit": "Where our DFT code holds a lanthanide's 4f shell in the core, it uses pslibrary's PAW files with an added f projector. That projector was set by agreement with VASP, so a repeat in VASP isn't wholly independent. "}, "run_times": ["melt and quench of 2 cells with the learned potential PET-MAD, 64 runs (162 atoms): 2,136 to 4,537 s each on 4 vCPUs (AMD EPYC, Intel Xeon).", "r²SCAN relaxation in our DFT code, 128 runs (162 atoms): 134 to 1,223 s each on 16 vCPUs (AMD EPYC, Intel Xeon).", "HSE06 single point in our DFT code, 4 runs (162 atoms): 414 to 756 s each on 16 vCPUs (AMD EPYC, Intel Xeon)."]}